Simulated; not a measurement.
{"formula": "BaBiVO5", "space_group": "P-1", "property": "Seebeck coefficient against doping and temperature", "of": {"carriers": "holes"}, "method": {"name": "Boltzmann equation at a constant relaxation time, on HSE06's bands with spin–orbit coupling, as our own script fitted them to its levels and r²SCAN's", "program": "The DFT code and BoltzTraP2 26.3.1", "known_error": "In our only tests with gaps over 1 eV in r²SCAN, on three oxides and TiCoSb, whose gaps reach 2.2 eV, it fell short of all 14 measured coefficients, typically by a third."}, "notes": ["BoltzTraP2 interpolated the bands from 294 k-points that symmetry leaves distinct, and misses further points near the edges by about 1 meV.", "Each mass is that of one parabolic band with as many holes and the same conductivity or Seebeck coefficient.", "The values without an axis are for grains of all orientations side by side. In so low a symmetry the axes are the conductivity's principal ones, which are found anew at each doping and temperature.", "While one sign of carrier conducts, the coefficient depends on how the relaxation time changes with energy, and not on its length. The second set of values has scattering in proportion to the density of states, which in doped crystals missed measurements by more, nearly always falling short, and sometimes had the wrong sign.", "The highest power factor is sought among the dopings of 10¹⁷ to 10²¹ per cm³ that give the coefficient the carriers' own sign, and leave the Fermi level within 0.5 eV of the gap.", "Doping only moves the Fermi level in the static crystal's bands, which is crude at 10²¹ per cm³. Phonon drag and polarons are left out, and whether the crystal can be so doped or so heated isn't calculated.", "The remaining notes are on the crystal's structure and ground state.", "With spin–orbit coupling a gap in r²SCAN is usually too narrow, so it needn't be nearer the real one than the gap without."], "structure": {"cell": {"a": 6.182, "b": 7.26, "c": 7.247, "alpha": 106.83, "beta": 101.57, "gamma": 109.85}, "sites": [["Ba", "2i", 0.1899, 0.3349, 0.1258], ["Bi", "2i", 0.3939, 0.9572, 0.7473], ["V", "2i", 0.1756, 0.3571, 0.652], ["O", "2i", 0.0369, 0.1827, 0.4018], ["O", "2i", 0.0339, 0.6413, 0.2328], ["O", "2i", 0.2737, 0.9685, 0.9989], ["O", "2i", 0.3432, 0.6066, 0.6607], ["O", "2i", 0.3814, 0.2949, 0.7927]], "relaxed_in": "r²SCAN", "starting_structure": "a guess, made by putting other elements into another crystal's structure, and relaxing or resizing it with learned potentials"}, "values": {"net_doping_per_cm3": [1e+18, 1e+19, 1e+20, 1e+21], "seebeck_coefficient_microvolt_per_K": {"300 K": [611, 413, 223, 79], "600 K": [702, 504, 308, 126], "900 K": [740, 541, 343, 148]}, "seebeck_coefficient_with_scattering_by_density_of_states_microvolt_per_K": {"300 K": [549, 352, 165, 40], "600 K": [645, 447, 253, 92], "900 K": [699, 501, 305, 125]}, "seebeck_coefficient_by_axis_microvolt_per_K": {"best conducting": {"300 K": [617, 419, 230, 89], "600 K": [714, 515, 320, 137], "900 K": [750, 552, 354, 157]}, "second": {"300 K": [612, 415, 225, 72], "600 K": [694, 496, 300, 110], "900 K": [727, 529, 331, 132]}, "third": {"300 K": [590, 392, 198, 38], "600 K": [661, 463, 266, 81], "900 K": [701, 503, 305, 113]}}, "conductivity_over_relaxation_time_1e18_per_ohm_m_s": {"300 K": [0.012, 0.12, 1.2, 9.9], "600 K": [0.01, 0.1, 1.0, 8.8], "900 K": [0.0088, 0.087, 0.86, 7.7]}, "conductivity_over_relaxation_time_by_axis_1e18_per_ohm_m_s": {"best conducting": {"300 K": [0.021, 0.21, 2.1, 19], "600 K": [0.02, 0.2, 1.9, 18], "900 K": [0.018, 0.18, 1.7, 16]}, "second": {"300 K": [0.0083, 0.082, 0.81, 6.8], "600 K": [0.0069, 0.069, 0.68, 5.7], "900 K": [0.0056, 0.056, 0.55, 4.6]}, "third": {"300 K": [0.0066, 0.066, 0.62, 3.4], "600 K": [0.0043, 0.043, 0.41, 2.7], "900 K": [0.003, 0.03, 0.29, 2.1]}}, "fermi_level_below_the_valence_band_top_eV": {"300 K": [-0.12, -0.06, 0.01, 0.12], "600 K": [-0.3, -0.18, -0.06, 0.1], "900 K": [-0.5, -0.32, -0.14, 0.07]}, "conductivity_mass_in_electron_masses": {"300 K": [2.3, 2.3, 2.4, 2.9], "600 K": [2.7, 2.7, 2.8, 3.2], "900 K": [3.2, 3.2, 3.3, 3.7]}, "seebeck_mass_in_electron_masses": {"300 K": [2.5, 2.5, 2.5, 2.7], "600 K": [2.5, 2.5, 2.5, 2.4], "900 K": [2.2, 2.2, 2.2, 2.0]}, "highest_power_factor_over_relaxation_time_1e10_W_per_m_K2_s": {"300 K": 7.1, "600 K": 15, "900 K": 18}, "doping_at_that_power_factor_per_cm3": {"300 K": 4e+20, "600 K": 6e+20, "900 K": 7e+20}, "seebeck_coefficient_at_that_power_factor_microvolt_per_K": {"300 K": 132, "600 K": 166, "900 K": 184}, "gap_of_these_bands_eV": 4.0}, "ground_state": {"method": "r²SCAN", "program": "dft", "energy_above_hull_meV_per_atom": 0, "magnetic_order": "none"}, "notes_on_the_results": {"notes": ["The bands are r²SCAN's, corrected by a fit to HSE06's own levels at 40 k-points. Near the edges the fit misses a point that is left out of it by about 4 meV, on average.", "The bands have a gap of 4.00 eV, against a gap of 3.19 eV in r²SCAN with spin–orbit coupling.", "Within 0.3 eV of their top, the valence bands have maxima at the zone-boundary point k = (0.5, 0, 0) (one valley). Here k is in the reciprocal axes of the conventional cell. Valleys with a barrier of under 15 meV between them count as one.", "The remaining notes are on the crystal's structure and ground state.", "Without spin–orbit coupling, a wide gap in r²SCAN of an oxide of Bi is typically within about 10% of the measured edge of absorption."]}, "run_times": {"this_property": ["r²SCAN+SOC single point with band energies, 6 runs (16 atoms, 36 k-points): from 18 s (bands at 10 k-points) to 45 s (bands at 84 k-points) on 16 vCPUs (AMD EPYC), summing to 3.4 min.", "Gaussian-process model of a hybrid's correction to the bands, 3 runs: 1 to 2 s each on 4 vCPUs (AMD EPYC), summing to 5 s.", "HSE06+SOC single point with band energies, 2 runs (16 atoms, 18 k-points, light settings): 2.0 min (bands at 12 k-points) and 2.4 min (bands at 18 k-points) on 16 vCPUs.", "BoltzTraP2, band interpolation and Boltzmann transport (16 atoms, 11 bands, 294 irreducible k-points): 4 s on 4 vCPUs (AMD EPYC).", "BoltzTraP2, band interpolation and search for valleys (16 atoms, 11 bands, 294 irreducible k-points): 3 s on 4 vCPUs (AMD EPYC).", "Together these used 2.1 vCPU-hours."]}}